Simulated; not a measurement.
{"formula": "ScIr2Zn", "space_group": "P4/mmm", "property": "orbital make-up of the electronic states", "method": {"name": "r²SCAN, with Löwdin's projections of the states", "program": "our DFT code", "known_error": "In our tests on 61 crystals, our DFT code and VASP agreed within 0.05 eV on a centre and 1 point on a share nine times in ten, but another choice of orbitals often changes a share by 10 to 60% of itself, and typically moves a centre by 0.1 eV, or by 0.3 for an early metal's d and 0.7 for a metal's p."}, "notes": ["Our DFT code projects the states on free atoms' orbitals, made orthogonal by Löwdin's method, and our own script averages over energy, so counts and shares are approximate.", "A shell's centre is the mean energy of the middle 80% of its filled states, over all its element's atoms, and its marks are the means around their 10% and 90% points. Its count includes its share of the bonds, so a formally empty shell has one too.", "In our tests against measurement (in arXiv:1505.05245 and arXiv:2007.11150), r²SCAN put the d states of Zn and Cd 1.6 to 3.2 eV too high.", "Energies are from the Fermi level, and states are counted down to −12 eV, or −17 for Sc 3d and Zn 3d. A shell may have gaps between its marks, so its centre is a mean and needn't be a level. Weight in a distant band can pull a mark far out, and the centre too.", "Densities of states are of both spins, and are converged to about 5%, except beside narrow peaks and in dips. Those at the Fermi level are averaged over about 0.1 eV, so beside a steep edge they take in its tail.", "The rest of the states lies in shells that aren't named, such as most elements' outer s, or in no orbital, as between the atoms. Most metals' empty p shells aren't projected on, so their neighbours' counts and shares take in part of that weight.", "The d shell of Sc is wide enough to take in part of the neighbours' states, so its weight in the filled states and at the Fermi level can be too high.", "These states are calculated without spin–orbit coupling, which would split Ir 5d."], "caution": "The crystal's structure or ground state is in some doubt; see the notes after the results.", "structure": {"cell": {"a": 4.096, "c": 3.562}, "sites": [["Sc", "1a", 0, 0, 0], ["Ir", "2e", 0, 0.5, 0.5], ["Zn", "1c", 0.5, 0.5, 0]], "relaxed_in": "r²SCAN", "starting_structure": "a calculated one from the Alexandria database"}, "values": {"filled_shells": {"Sc 3d": {"electrons_per_atom": 2.0, "centre_eV": -2.74, "lower_mark_eV": -5.4, "upper_mark_eV": -0.7}, "Ir 5d": {"electrons_per_atom": 8.2, "centre_eV": -2.36, "lower_mark_eV": -4.5, "upper_mark_eV": -0.6}, "Zn 3d": {"electrons_per_atom": 9.9, "centre_eV": -6.96, "lower_mark_eV": -7.2, "upper_mark_eV": -6.3}}, "states_at_the_fermi_level_per_eV_per_atom": 0.56, "mean_states_per_eV_per_atom_in_ranges_from_the_fermi_level": {"−1.5 to 0 eV": 1.05, "−0.3 to 0 eV": 0.79, "0 to 0.3 eV": 0.47, "0 to 1.5 eV": 0.27}, "shares_at_the_fermi_level_percent": {"Ir 5d": 63, "Sc 3d": 14, "Zn 3d": 1, "the rest": 23}, "states_at_the_fermi_level_per_eV_per_atom_of_its_element": {"Sc 3d": 0.31, "Ir 5d": 0.71, "Zn 3d": 0.016}}, "ground_state": {"method": "r²SCAN", "program": "our DFT code", "energy_above_hull_meV_per_atom": 39, "magnetic_order": "none"}, "notes_on_the_results": {"notes": ["Within 1.5 eV of the Fermi level the density of states, per eV and atom and averaged over about 0.1 eV, is highest (1.22) at −0.55 eV. Within 1.5 eV of the Fermi level it is lowest (0.16) at +0.80 eV.", "The remaining notes are on the crystal's structure and ground state.", "Started from a learned potential's guess instead, DFT relaxes the crystal into another form, with space group P4/mmm and 14.92 Å³ per atom, which is 6 meV per atom lower, and which the energy above the hull doesn't count."]}, "run_times": {"this_property": ["Our DFT code, r²SCAN single point with density of states (4 atoms, 810 k-points, 4,608-point k-mesh for the density of states): 17 s on 4 vCPUs (AMD EPYC)."]}}